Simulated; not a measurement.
{"formula": "SrPdCu2Ga4", "space_group": "R-3m", "property": "plasma frequency and Fermi velocity", "method": {"name": "r²SCAN", "program": "The DFT code and BoltzTraP2 26.3.1", "known_error": "In our tests on 28 metals, its plasma frequencies missed the measured ones by 13% in the median and were mostly too high, most of all in the magnets Fe and FeSn, at 1.7 and 2.6 times the measured."}, "notes": ["BoltzTraP2 interpolated the bands from 169 irreducible k-points. The sums over the Fermi surface are at 300 K, without spin–orbit coupling. The plasma frequency is Drude's, unscreened. All electrons are taken to have one mean free path λ, which isn't calculated. Correlations that make electrons heavier are left out."], "structure": {"cell": {"a": 4.176, "c": 28.618}, "sites": [["Sr", "3a", 0, 0, 0], ["Pd", "3b", 0, 0, 0.5], ["Cu", "6c", 0, 0, 0.2277], ["Ga", "6c", 0, 0, 0.1278], ["Ga", "6c", 0, 0, 0.4077]], "relaxed_in": "r²SCAN", "starting_structure": "a calculated one from the Alexandria database"}, "values": {"plasma_frequency_eV": 5.39, "rms_fermi_velocity_1e5_m_per_s": 7.91, "resistivity_times_mean_free_path_1e-16_ohm_m2": 14.1, "lowest_plasma_frequency_eV": 1.85, "highest_plasma_frequency_eV": 6.47, "resistivity_times_mean_free_path_along_best_axis_1e-16_ohm_m2": 9.92, "resistivity_times_mean_free_path_along_worst_axis_1e-16_ohm_m2": 83.9}, "ground_state": {"method": "r²SCAN", "program": "dft", "energy_above_hull_meV_per_atom": 100, "magnetic_order": "none"}, "notes_on_the_results": {"notes": ["The plasma frequency is 6.47 eV in the ab plane and 1.85 along c, with a root mean square of 5.39. On their own k-mesh, these sums have 0.32 states per eV and atom at the Fermi level.", "The resistivity times λ is 9.92 × 10⁻¹⁶ Ω m² in the ab plane and 83.9 along c, with a harmonic mean of 14.1."]}, "run_times": {"this_property": ["r²SCAN single point with band energies (8 atoms, 392 k-points, bands at 66 k-points): 17 s on 4 vCPUs (AMD EPYC).", "r²SCAN single point with band energies, 2 runs (8 atoms, 392 k-points): 11 s (bands at 320 k-points) and 40 s (bands at 169 k-points) on 16 vCPUs.", "BoltzTraP2, band interpolation and Boltzmann transport, 2 runs (8 atoms, 6 bands): 10 s (169 irreducible k-points) and 11 s (66 irreducible k-points) on 4 vCPUs (AMD EPYC).", "Together these used 16 vCPU-minutes."]}}